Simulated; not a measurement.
{"formula": "Ba5Bi2P", "space_group": "Pnma", "property": "electric field gradients and quadrupole couplings", "method": {"name": "r²SCAN+rVV10", "program": "dft", "known_error": "In our tests on 74 crystals, none a known magnet or with a U, 83 quadrupole couplings lay typically 10% from the measured ones, but small ones can be far off, and in four salts with nearly degenerate d orbitals Fe's Mössbauer splittings were mostly 1.6 to 3 times too large."}, "notes": ["The gradients are for atoms at rest. Vzz is the tensor's principal value of largest size. A coupling is the size of eQVzz/h, for the isotope's tabulated quadrupole moment Q (Stone, IAEA, INDC(NDS)-0833, 2021, and for Bi arXiv:2503.19488). A site's number counts its element's sites in the structure's order. The gradients are calculated with harder PAW data than usual, which can change the gradients at elements other than Bi by about a tenth.", "Spin–orbit coupling is left out, which can move the gradients at and beside Bi. In our tests it moved some heavy elements' by next to nothing, and Bi's in Bi₂Se₃ by over half.", "The gradients are those of the magnetic state, whose order, uneven filling of the orbitals or slight distortion can give a site a gradient or an asymmetry that the structure's symmetry forbids. Where it makes a site's atoms differ, the largest is given. An NQR line leaves out the hyperfine field of that order, which would split it.", "The remaining notes are on the crystal's structure and ground state.", "Without spin–orbit coupling, the gap in r²SCAN+rVV10 of a compound of Pb, Bi or Po can be far wider than the real one, as it is in PbTe and Bi₂Te₃.", "r²SCAN+rVV10 can choose the wrong magnetic order, or give one to a crystal that really has none."], "caution": "The crystal's structure or ground state is in some doubt; see the notes after the results.", "values": {"sites": {"Ba1": {"Vzz_1e21_V_per_m2": 5.78, "asymmetry": 0.1, "isotope": "137Ba", "quadrupole_coupling_size_MHz": 33.0, "highest_NQR_line_MHz": 16.5}, "Ba2": {"Vzz_1e21_V_per_m2": -3.72, "asymmetry": 0.76, "isotope": "137Ba", "quadrupole_coupling_size_MHz": 21.2, "highest_NQR_line_MHz": 11.6}, "Ba3": {"Vzz_1e21_V_per_m2": 5.8, "asymmetry": 0.62, "isotope": "137Ba", "quadrupole_coupling_size_MHz": 33.1, "highest_NQR_line_MHz": 17.6}, "Ba4": {"Vzz_1e21_V_per_m2": -5.33, "asymmetry": 0.71, "isotope": "137Ba", "quadrupole_coupling_size_MHz": 30.4, "highest_NQR_line_MHz": 16.4}, "Bi": {"Vzz_1e21_V_per_m2": 11.2, "asymmetry": 0.49, "Vzz_axis": "at 82° to its shortest bond (to Ba)", "isotope": "209Bi", "quadrupole_coupling_size_MHz": 114, "highest_NQR_line_MHz": 18.6}, "P": {"Vzz_1e21_V_per_m2": 1.76, "asymmetry": 0.13}}}, "structure": {"cell": {"a": 13.828, "b": 10.403, "c": 9.115}, "sites": [["Ba", "4c", 0.0008, 0.25, 0.0499], ["Ba", "4c", 0.1989, 0.25, 0.6386], ["Ba", "4c", 0.2897, 0.25, 0.1638], ["Ba", "8d", 0.0729, 0.5324, 0.3161], ["Bi", "8d", 0.172, 0.0082, 0.9313], ["P", "4c", 0.0109, 0.25, 0.4293]], "relaxed_in": "r²SCAN+rVV10", "starting_structure": "a guess, made by putting other elements into another crystal's structure, and relaxing or resizing it with learned potentials"}, "ground_state": {"method": "r²SCAN+rVV10", "program": "dft", "energy_above_hull_meV_per_atom": 0, "magnetic_order": "ferromagnetic", "kind_of_order_is_decided_in_this_method": false}, "notes_on_the_results": {"notes": ["By Löwdin's projections, Bi's p orbital along the axis of Vzz holds 1.31 electrons, and the two across it 1.32 each on average. These counts move charge from anions to cations, so they compare only between sites with like neighbours, and to about 0.03 electron. In our tests an imbalance of under 0.2 electron followed the gradient poorly.", "The remaining notes are on the crystal's structure and ground state.", "Learned potentials relaxed some other structures of this formula and put them higher, and DFT didn't calculate them, so one may still be lower.", "The magnetic order is undecided, since a rougher run with opposed spins, which are slight within the atomic spheres, ended near or below parallel spins and wasn't followed up.", "The ground state's band edges weren't searched for again with spin–orbit coupling, so its gap with that may be too wide."]}, "run_times": {"this_property": ["r²SCAN+rVV10 single point with electric field gradients (32 atoms, 36 k-points, spin-polarised, 800 eV cutoff): 13 min on 16 vCPUs (Intel Xeon).", "r²SCAN+rVV10 single point (32 atoms, 36 k-points, spin-polarised): 3.8 min on 16 vCPUs (Intel Xeon).", "Together these used 4.5 vCPU-hours."]}}